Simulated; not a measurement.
{"formula": "Rb2LiNiCl6", "space_group": "P-3m1", "property": "magnetic ground state among collinear orders", "method": {"name": "r²SCAN+U+rVV10 (U = 2.4 eV on Ni)", "program": "dft", "known_error": "On oxides and halides with a U in our tests, it told rightly whether a magnet has a net moment or is an antiferromagnet in 158 of 184, missed measured ordered moments by 0.3 μB on average, and gave an order to 10 of 11 that really have none. Its competing phases and elements may have used any of our builds. Put on one zero, their energies agreed within 0.13 meV per atom in nine of ten, but about one magnetic run in fifty ended in another state."}, "notes": ["The moments are spins alone, and a site's is that within a sphere whose radius is about 0.4 of its atom's shortest bond.", "The polarisation is averaged over about 0.1 eV."], "caution": "Some of these results are doubtful; see the notes after them.", "values": {"magnetic_order": "ferromagnetic", "kind_of_order_is_decided_in_this_method": false, "net_moment_μB_per_formula_unit": 1.0, "magnetisation_T": 0.049, "site_moments_μB": {"Ni": 1.35, "Cl": -0.05}, "spin_polarisation_at_fermi_level_percent": 100, "whole_band_gap_of_the_insulating_spin_eV": 2.73, "list_of_orders": [{"order": "parallel spins", "energy_meV_per_magnetic_atom": 0}, {"order": "spins opposed in all of the Ni–Ni pairs at 5.93 Å and none at 6.79 Å", "energy_meV_per_magnetic_atom": 0.6}, {"order": "spins opposed in none of the Ni–Ni pairs at 5.93 Å and 1/3 at 6.79 Å", "energy_meV_per_magnetic_atom": 33}, {"order": "spins opposed in none of the Ni–Ni pairs at 5.93 Å and 2/3 at 6.79 Å", "energy_meV_per_magnetic_atom": 71}]}, "structure": {"cell": {"a": 6.794, "c": 5.929}, "sites": [["Rb", "2d", "1/3", "2/3", 0.257], ["Li", "1a", 0, 0, 0], ["Ni", "1b", 0, 0, 0.5], ["Cl", "6i", 0.1616, 0.8384, 0.7308]], "relaxed_in": "r²SCAN+U+rVV10 (U = 2.4 eV on Ni)", "starting_structure": "a calculated one, made by putting other elements into a structure from the Materials Project or the Crystallography Open Database and relaxing it with the learned potential PET-OMat"}, "ground_state": {"method": "r²SCAN+U+rVV10", "program": "dft", "energy_above_hull_meV_per_atom": 44}, "notes_on_the_results": {"notes": ["By their coarse meshes of k-points, the list's energies can be several meV off.", "The magnetic order is undecided, since the lowest states are too close to rank with confidence. One of them has opposed spins and no net moment, and the values are for another.", "This is the lowest state found from eight collinear starts. The list's distances and energies, per Ni, are from rougher runs with fewer k-points, on the structure relaxed from parallel spins. With the full k-points, and relaxed only where that promised a gain, the best other state lies 0.4 meV per Ni higher. The list leaves out further states, from +72 up.", "The electrons with a U may settle in several states, and this is the lowest that a search found in this cell.", "It is a half-metal, with its gap in the minority spin.", "The crystal comes out as a metal with its U, which suits insulators: a U favours moments, and an order of charges or orbitals that would open a gap can be missed."]}}